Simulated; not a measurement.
{"formula": "Y2ZnS4", "space_group": "Pnma", "property": "point defect", "of": {"defect": "Li on Zn's site"}, "method": {"name": "HSE06 supercell at one k-point, with the atoms held where r²SCAN left them after a search in PBEsol, and corrected for its size", "program": "VASP 6.6.1, with our DFT code for the band gap and the permittivities, and pydefect 0.10.1 for the correction", "known_error": "Only two deep acceptors' levels were checked, which were 0.06 and 0.13 eV deeper than measured; it binds localised holes less deeply than our study in r²SCAN, by up to 2 eV in the widest gaps."}, "notes": ["Charges from +1 to −1 were calculated, in a supercell of 56 atoms whose images lie 10.1 Å apart. There, at one mean-value k-point, away from Γ, VASP relaxed ten defect structures with PBEsol, and then, with r²SCAN, the best at each charge that the defect held. A relaxation stops, often at its first step in the second functional, once it is predicted to gain under 4 meV more in the first or 8 meV in the second, and that gain is counted. One that runs out of steps may have up to 50 meV left. The size correction (after Kumagai and Oba) uses a static permittivity of 11.8 to 14.0 by axis.", "This Li has no valence electron left to give once the defect's charge is −1, so at +1 the further holes are on the host's atoms. Only the nearest neighbours are listed, so longer bonds may be left out.", "The remaining notes are on the crystal's structure and ground state.", "The gap in r²SCAN is typically 20 to 30% too narrow, by our tests."], "caution": "Some of these results are doubtful; see the notes after them.", "structure": {"cell": {"a": 13.518, "b": 7.892, "c": 6.306}, "sites": [["Y", "4a", 0, 0, 0], ["Y", "4c", 0.2336, 0.25, 0.4947], ["Zn", "4c", 0.4081, 0.25, 0.912], ["S", "4c", 0.0687, 0.25, 0.7414], ["S", "4c", 0.4096, 0.25, 0.2738], ["S", "8d", 0.1679, 0.5158, 0.2463]], "relaxed_in": "r²SCAN", "starting_structure": "a calculated one from the Materials Project"}, "values": {"host_band_gap_eV": 3.38, "stable_charges": null, "transition_levels": [{"charges": "+1/-1", "above_valence_band_eV": null, "below_conduction_band_eV": null}]}, "ground_state": {"method": "r²SCAN", "program": "our DFT code", "energy_above_hull_meV_per_atom": 17, "magnetic_order": "none"}, "notes_on_the_results": {"notes": ["VASP then ran HSE06 on three of the defect's structures and on the perfect cell, with the atoms held. Those are the states that were stable in r²SCAN or might become so, and the hybrid hasn't tested any other charge. The valence-band top is the perfect cell's highest level, moved by r²SCAN's step from its k-point to the true top, and the gap of 3.4 eV is HSE06's by our DFT code.", "As the Fermi level rises through the gap, the defect's charge seems to go from +1 to −1. (+1/−1) isn't settled: at a charge of 0, the study in r²SCAN, with self-interaction taken out, traps its hole, and the hybrid binds it less than that study does, and by under 0.6 eV if at all, on a structure from that study. Whatever that state's energy, the charges +1 and −1 cross 0.24 eV above the valence-band top and 3.14 eV below the conduction-band bottom, so the acceptor level is at least that deep. The charge of +1 may not be stable at all, since the state at a charge of 0 may lie lower.", "Counting from the valence-band top, the study from r²SCAN's energies, in the same gap, has (0/−1) at 0.44 eV. That study's energy at a charge of 0 isn't plain r²SCAN's, whose self-interaction tends to spread a carrier. The trapped hole's energy is taken from its orbital, as calculated in the same structure without that carrier.", "At a charge of −1, it has 4 S at 2.35 to 2.46 Å, where Zn had 4 S at 2.28 to 2.38 Å. At a charge of +1, it has 3 S at 2.35 to 2.43 Å, where Zn had 4 S at 2.28 to 2.38 Å (of which 1 S is now 3.22 Å away), and lies 1.4 Å off the site, and 2 S atoms have moved 0.8 to 1.0 Å off their sites, and two S have formed a bond of 2.13 Å.", "With self-interaction taken out, the study in r²SCAN traps a hole 0.44 eV from the valence-band top, at a charge of 0. Methods can differ by half an eV or more on such a carrier, even on one structure.", "These further numbers aren't settled. A state at a charge of 0 isn't counted, since a carrier is bound less than in r²SCAN with its self-interaction taken out. If it is counted, then by HSE06's own states, at +1, 0 and −1, the metastable (0/−1) lies 0.16 eV above the valence-band top.", "No starting structure put a second hole into the first one's distortion, so a state with two may lie lower than any here, which would deepen its level or add one.", "HSE06 often makes so wide a gap too narrow, by a few tenths of an eV or, in the widest, by over 2 eV, so levels may lie further from one edge or both than is given, and one just inside the true gap may be missed.", "The remaining notes are on the crystal's structure and ground state.", "Learned potentials relaxed some other structures of this formula and put them higher, and DFT didn't calculate them, so one may still be lower."]}, "run_times": {"this_property": ["Our DFT code, r²SCAN single point (28 atoms, 18 k-points): 12 s on 4 vCPUs (AMD EPYC 9R45).", "Our DFT code, HSE06 single point (28 atoms, 18 k-points): 1.9 min on 32 vCPUs (AMD EPYC).", "Our DFT code, r²SCAN single point with band energies (28 atoms, 32 k-points, bands at 4 k-points): 35 s on 4 vCPUs (Intel Xeon 6975P-C).", "Our DFT code, r²SCAN DFPT Γ-point phonons, permittivity and Born charges with their ground state (28 atoms, 24 k-points, further k-points of its own for the field's response): 6.5 min on 16 vCPUs (AMD EPYC).", "pydefect, finite-size charge corrections, 18 runs: 2 to 3 s each on 4 vCPUs, summing to 40 s.", "Its runs, timed or not, include those on the perfect crystal, and the semilocal search for the defect's structures."]}}